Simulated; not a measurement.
{"property": "segregation of a dopant, solute or vacancy to a planar fault", "host": "Os", "host_structure": "hcp", "fault": "I2 stacking fault on (0 0 0 1)", "guest": "Mg on a site of Os", "series": ["Guests on sites of Os at the I2 stacking fault on (0 0 0 1) in hcp Os"], "definition": "A segregation energy is that of the cell with the guest at a site, less that with it at the reference, 11.9 Å from the fault's middle. A negative one means that the fault binds the guest.", "method": "r²SCAN, with plane waves and PAW, in a fixed periodic cell of 144 sites, in which the faults lie 26 Å apart and the guest 9.5 Å from its images. The learned potential PET-MAD, which knows no charge, relaxed 15 starts, with the guest or its neighbours pushed off each site. r²SCAN relaxed every atom, from each ideal site, keeping each start's symmetry. The plane waves faded out smoothly about a cutoff of 540 eV, with Gaussian smearing of 0.2 eV, and energies are taken to zero width. It was relaxed on 4×4×1 k-points, and its energy is on 7×7×2. The DFT code's search for lower electronic states ran on each final structure, on the coarser mesh, and included magnetic ones. PBEsol and RPBE repeated the main sites as single points on r²SCAN's structures, at 330 and 330 eV. The structures were scaled by 0.997 for PBEsol and 1.010 for RPBE, which brings the pure host to that functional's own volume. There is no spin–orbit coupling, and no vibration or temperature. Neighbours are listed out to 3.26 Å, or to 1.22 times the nearest one's distance if that is more.", "known_errors": "No segregation energy has been checked directly. The changes that they imply in an intrinsic fault's energy missed their check against four measured alloys of Cu and Ag, with 5 to 10% of solute: all fell, as measured, but the median error was 75% (8 mJ/m²), and the three of Cu fell too far. Wider or longer cells, or denser k-meshes, moved the energies of ten substitutional solutes in nonmagnetic elemental metals by 0.005 eV (5%) on average, and at most by 0.02. Larger cells weren't tried in compounds. A search with three times the starts and no symmetry changed one of 13 cases drawn at random, none of them an interstitial, by over 0.01 eV. That was Ni in TiN, by 0.06, which can leave its site in several directions. A metal's expansion is an estimate, corrected by the finer mesh's stress and a guessed stiffness, and can differ by 0.05 Å from its relaxed structure's.", "doubts": ["Some of these results are doubtful; see the notes after them."], "segregation_energy_on_the_site_nearest_the_fault's_middle_eV": {"r2SCAN": -0.676, "PBEsol": -0.633, "RPBE": -0.641}, "agreement": "The methods agree on the sign. They span 0.043, or 7% of their mean size.", "sites": [{"height_ang": -1.13, "segregation_energy_eV": {"r2SCAN": -0.676, "PBEsol": -0.633, "RPBE": -0.641}, "r2SCAN": {"without_the_guest": {"stacking": "cubic", "neighbours_ang": "3 Os at 2.678, 6 Os at 2.738, 3 Os at 2.753", "bader_charge_e": -0.02}, "neighbours_ang": "4 Os at 2.765, 2 Os at 2.768, 6 Os at 2.815", "move_off_the_site_ang": 0.08, "bader_charge_e": 1.62, "segregation_on_the_coarser_mesh_eV": -0.711}}, {"height_ang": -3.29, "segregation_energy_eV": {"r2SCAN": -0.158, "PBEsol": -0.136, "RPBE": -0.148}, "r2SCAN": {"without_the_guest": {"stacking": "hexagonal", "neighbours_ang": "3 Os at 2.661, 3 Os at 2.678, 6 Os at 2.738", "bader_charge_e": 0.02}, "neighbours_ang": "3 Os at 2.739, 9 Os at 2.755", "move_off_the_site_ang": 0.06, "bader_charge_e": 1.62, "segregation_on_the_coarser_mesh_eV": -0.179}}, {"height_ang": -5.43, "segregation_energy_eV": {"r2SCAN": 0.086}, "r2SCAN": {"without_the_guest": {"stacking": "hexagonal", "neighbours_ang": "3 Os at 2.661, 3 Os at 2.684, 6 Os at 2.738", "bader_charge_e": 0.0}, "neighbours_ang": "6 Os at 2.715, 6 Os at 2.761", "move_off_the_site_ang": 0.02, "bader_charge_e": 1.62, "segregation_on_the_coarser_mesh_eV": 0.062}}, {"height_ang": -9.76, "segregation_energy_eV": {"r2SCAN": -0.06}, "r2SCAN": {"without_the_guest": {"stacking": "hexagonal", "neighbours_ang": "6 Os at 2.675, 6 Os at 2.738", "bader_charge_e": 0.0}, "neighbours_ang": "6 Os at 2.723, 6 Os at 2.762", "move_off_the_site_ang": 0.01, "bader_charge_e": 1.62, "segregation_on_the_coarser_mesh_eV": -0.057}}, {"height_ang": -11.91, "role": "the reference", "stands_at_eV": 0.0, "r2SCAN": {"without_the_guest": {"stacking": "hexagonal", "neighbours_ang": "3 Os at 2.673, 3 Os at 2.678, 6 Os at 2.738", "bader_charge_e": 0.0}, "neighbours_ang": "3 Os at 2.719, 3 Os at 2.723, 6 Os at 2.763", "move_off_the_site_ang": 0.0, "bader_charge_e": 1.62}}], "change_in_the_fault's_energy_for_each_percent_of_those_sites_mJ_per_m2": {"about": "It's an estimate for dilute guests spread at random, with no segregation. One part sums the energies on the 6 atomic planes of Os nearest the fault, and is uncertain by about 8.9, from the reference alone. The other is from the fault's own stress, as each per cent changes the lattice by +0.039%, taken as alike along all axes.", "r2SCAN": -34.9, "its_parts": {"from_the_sites": -36.9, "from_the_lattice": 2.0}}, "relaxation_volume_at_the_reference_from_the_cell's_pressure_r2SCAN_ang3": 1.7, "clean_fault_r2SCAN": {"energy_mJ_per_m2": 810, "expansion_along_the_normal_ang": 0.08, "volume_for_each_site_ang3": 14.06}, "perfect_crystal_r2SCAN": {"space_group": "P6_3/mmc (194)", "unstrained_cell_to_which_the_indices_refer": {"a_ang": 2.738, "b_ang": 2.738, "c_ang": 4.318, "alpha": 90.0, "beta": 90.0, "gamma": 120.0}, "bulk_modulus_at_fixed_shape_and_sites_GPa": 427}, "structures_r2SCAN": {"about": "The atoms are those nearest the guest, in Å from it, with z along the fault's normal.", "cell_ang": [[8.214, -4.743, 0.0], [0.0, 9.485, 0.0], [-1.369, -0.79, 25.987]], "at_a_height_of_-1.13_ang": ["Mg 0.000 0.000 0.000", "Os 0.004 -1.640 2.223", "Os -1.419 0.824 2.223", "Os 1.427 0.824 2.221", "Os -1.369 -0.791 -2.270", "Os 0.003 1.585 -2.269", "Os 1.374 -0.790 -2.269", "Os 1.389 2.446 -0.070", "Os 2.813 -0.021 -0.070", "Os 1.424 -2.427 -0.071", "Os -1.390 2.447 -0.071", "Os -1.426 -2.428 -0.071", "Os -2.816 -0.020 -0.071", "Os -2.705 -1.562 2.156", "Os 2.714 -1.564 2.153", "Os 0.002 3.132 2.153", "Os 0.002 -3.138 -2.228", "Os -2.717 1.571 -2.228", "Os 2.722 1.571 -2.229", "Os 0.002 0.001 -4.383", "Os -1.368 -0.790 4.340", "Os 0.001 1.581 4.339", "Os 1.369 -0.789 4.339", "Os -1.335 -3.930 2.181", "Os -4.071 0.809 2.181", "Os 1.348 -3.932 2.179", "Os -2.731 3.133 2.179", "Os -0.003 4.740 -0.084", "Os 4.104 -2.373 -0.084", "Os 4.107 2.371 -0.085"], "at_the_reference": ["Mg 0.000 0.000 0.000", "Os 1.378 0.796 2.203", "Os -0.001 -1.592 2.204", "Os -1.379 0.795 2.204", "Os 0.000 -1.589 -2.212", "Os -1.376 0.794 -2.212", "Os 1.378 0.796 -2.211", "Os -1.385 -2.390 -0.002", "Os -2.762 -0.005 -0.002", "Os 1.377 2.395 -0.002", "Os 2.763 -0.005 -0.002", "Os 1.386 -2.390 -0.002", "Os -1.377 2.396 -0.002", "Os 2.728 -1.575 2.146", "Os 0.000 3.150 2.146", "Os -2.728 -1.575 2.146", "Os -2.727 -1.574 -2.155", "Os 2.728 -1.575 -2.155", "Os 0.000 3.150 -2.155", "Os 0.000 0.000 4.303", "Os 0.002 0.001 -4.311", "Os 1.365 -3.954 2.161", "Os -2.742 3.159 2.161", "Os -1.366 -3.954 2.161", "Os -4.108 0.794 2.161", "Os 1.368 -3.954 -2.169", "Os -2.740 3.162 -2.169", "Os 2.742 3.162 -2.170", "Os 4.109 0.794 -2.170", "Os 0.001 -4.741 -0.002"]}, "notes_on_the_results": {"doubts": ["The two farthest sites differ by 0.060 eV, or 9% of the largest energy near the fault, so the reference is that uncertain."]}, "run_times": ["r²SCAN relaxation of the perfect crystal, in the DFT code (2 atoms): 24 s on 8 vCPUs (AMD EPYC).", "r²SCAN relaxation of a fault, with single points of it and of the perfect crystal, in the DFT code (12 atoms): 602 s on 16 vCPUs (AMD EPYC 9755).", "a search of a guest's sites and forms on the learned potential PET-MAD (144 atoms): 118 s on 16 vCPUs (AMD EPYC).", "r²SCAN runs of the wide cell without a guest, in the DFT code, 2 runs (144 atoms): 224 to 1,464 s each on 16 vCPUs (AMD EPYC 9755).", "r²SCAN relaxation and single point of a guest at one site, in the DFT code, 5 runs (144 atoms): 4,302 to 5,243 s each on 16 vCPUs (AMD EPYC 9755, Intel Xeon 6975P-C).", "PBEsol search for the perfect crystal's volume, in the DFT code (2 atoms): 12 s on 8 vCPUs (AMD EPYC).", "PBEsol single points on r²SCAN's structures, in the DFT code, 3 runs (144 atoms): 1,023 to 1,556 s each on 16 vCPUs (AMD EPYC 9755, Intel Xeon 6975P-C).", "RPBE search for the perfect crystal's volume, in the DFT code (2 atoms): 15 s on 8 vCPUs (AMD EPYC).", "RPBE single points on r²SCAN's structures, in the DFT code, 3 runs (144 atoms): 1,090 to 1,530 s each on 16 vCPUs (AMD EPYC 9755, Intel Xeon 6975P-C)."]}